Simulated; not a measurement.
{"formula": "RbLiBeTe2", "space_group": "I-4m2", "property": "Bader charges", "method": {"name": "r²SCAN+rVV10, with Bader's analysis of the density", "program": "our DFT code", "known_error": "In our tests on over 100 crystals, our DFT code's and VASP's mean charges of an element differed by 0.01 e in the median, and by about 0.3 e at most, in perchlorates, where our DFT code's match a calculation with all the electrons."}, "notes": ["A Bader charge is not an oxidation state: in a salt it's usually smaller, and in an alloy it also counts how the atoms share the space.", "Our own script averages the atoms' charges, and gives any maximum of the density on a bond between two like atoms of a non-metal or metalloid to those atoms.", "The values leave out spin–orbit coupling.", "The remaining notes are on the crystal's structure and ground state.", "The gap in r²SCAN+rVV10 is typically 20 to 30% too narrow, by our tests.", "With spin–orbit coupling a gap in r²SCAN+rVV10 is usually too narrow, so it needn't be nearer the real one than the gap without."], "structure": {"cell": {"a": 4.25, "c": 14.922}, "sites": [["Rb", "2a", 0, 0, 0], ["Li", "2c", 0, 0.5, 0.25], ["Be", "2d", 0, 0.5, 0.75], ["Te", "4e", 0, 0, 0.3502]], "relaxed_in": "r²SCAN+rVV10", "starting_structure": "a calculated one, made by putting other elements into a structure from the Materials Project or the Crystallography Open Database and relaxing it with the learned potential PET-OMat"}, "values": {"mean_charges_e": {"Rb": 0.8, "Li": 0.86, "Be": 1.51, "Te": -1.58}, "mean_basin_volumes_Å3": {"Rb": 28.4, "Li": 3.4, "Be": 3.9, "Te": 49.5}}, "ground_state": {"method": "r²SCAN+rVV10", "program": "our DFT code", "energy_above_hull_meV_per_atom": 26, "magnetic_order": "none"}, "run_times": {"this_property": ["Our DFT code, r²SCAN+rVV10 single point with Bader charges (5 atoms, 288 k-points): 15 s on 4 vCPUs (Intel Xeon)."]}}